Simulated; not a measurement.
{"formula": "TbWC2", "space_group": "Pnma", "property": "orbital make-up of the electronic states", "method": {"name": "r²SCAN, with Löwdin's projections of the states", "program": "our DFT code", "known_error": "In our tests on 61 crystals, our DFT code and VASP agreed within 0.05 eV on a centre and 1 point on a share nine times in ten, but another choice of orbitals often changes a share by 10 to 60% of itself, and typically moves a centre by 0.1 eV, or by 0.3 for an early metal's d and 0.7 for a metal's p."}, "notes": ["Our DFT code projects the states on free atoms' orbitals, made orthogonal by Löwdin's method, and our own script averages over energy, so counts and shares are approximate.", "A shell's centre is the mean energy of the middle 80% of its filled states, over all its element's atoms, and its marks are the means around their 10% and 90% points. Its count includes its share of the bonds, so a formally empty shell has one too.", "Energies are from the Fermi level, and states are counted down to −17 eV. A shell may have gaps between its marks, so its centre is a mean and needn't be a level. Weight in a distant band can pull a mark far out, and the centre too.", "Densities of states are of both spins, and are converged to about 5%, except beside narrow peaks and in dips. Those at the Fermi level are averaged over about 0.1 eV, so beside a steep edge they take in its tail.", "The rest of the states lies in shells that aren't named, such as most elements' outer s, or in no orbital, as between the atoms. Most metals' empty p shells aren't projected on, so their neighbours' counts and shares take in part of that weight.", "The d shell of Tb is wide enough to take in part of the neighbours' states, so its weight in the filled states and at the Fermi level can be too high.", "These states are calculated without spin–orbit coupling, which would split W 5d.", "The remaining notes are on the crystal's structure and ground state.", "Tb is calculated as trivalent, with its 4f electrons held in the core, so their moment and levels are left out. Its PAW file is pslibrary's, regenerated with an added f projector that was set by agreement with VASP.", "The ground state's values with spin–orbit coupling are our DFT code's without it, plus the changes that VASP finds in r²SCAN, since our DFT code can't add it with our PAW files that hold 4f electrons in the core."], "structure": {"cell": {"a": 5.732, "b": 3.391, "c": 10.786}, "sites": [["Tb", "4c", 0.0865, 0.25, 0.1371], ["W", "4c", 0.4036, 0.25, 0.8888], ["C", "4c", 0.1596, 0.25, 0.7527], ["C", "4c", 0.2188, 0.25, 0.4819]], "relaxed_in": "r²SCAN", "starting_structure": "a calculated one from the Materials Project"}, "values": {"filled_shells": {"Tb 5d": {"electrons_per_atom": 2.1, "centre_eV": null, "lower_mark_eV": null, "upper_mark_eV": -0.8}, "W 5d": {"electrons_per_atom": 4.5, "centre_eV": null, "lower_mark_eV": null, "upper_mark_eV": -1.1}, "C 2p": {"electrons_per_atom": 3.2, "centre_eV": -3.61, "lower_mark_eV": -5.6, "upper_mark_eV": -1.4}}, "states_at_the_fermi_level_per_eV_per_atom": 0.28, "mean_states_per_eV_per_atom_in_ranges_from_the_fermi_level": {"−1.5 to 0 eV": 0.28, "−0.3 to 0 eV": 0.26, "0 to 0.3 eV": 0.35, "0 to 1.5 eV": 0.29}, "shares_at_the_fermi_level_percent": {"W 5d": 43, "C 2p": 27, "Tb 5d": 25, "the rest": 4}, "states_at_the_fermi_level_per_eV_per_atom_of_its_element": {"Tb 5d": 0.28, "W 5d": 0.48, "C 2p": 0.15}}, "ground_state": {"method": "r²SCAN", "program": "our DFT code", "energy_above_hull_meV_per_atom": 5, "magnetic_order_without_4f_moments": "none"}, "notes_on_the_results": {"notes": ["Part of Tb 5d lies far down, among the s bands, which pull its lower mark down to −11.0 eV, and can pull its centre too, which comes out at −4.06 eV, so neither is given as a value.", "Part of W 5d lies far down, among the s bands, which pull its lower mark down to −9.2 eV, and can pull its centre too, which comes out at −4.20 eV, so neither is given as a value.", "Within 1.5 eV of the Fermi level the density of states, per eV and atom and averaged over about 0.1 eV, is highest (0.48) at the upper end of that range. Within 1.5 eV of the Fermi level it is lowest (0.14) at +0.85 eV."]}, "run_times": {"this_property": ["Our DFT code, r²SCAN single point with density of states (16 atoms, 264 k-points, 1,368-point k-mesh for the density of states): 35 s on 16 vCPUs (AMD EPYC)."]}}